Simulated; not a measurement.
{"formula": "NiIr", "space_group": "P-6m2", "property": "Mössbauer parameters", "of": {"nucleus": "193Ir"}, "method": {"name": "r²SCAN", "program": "dft", "known_error": "These runs use the DFT code's usual PAW data, as the ground state did."}, "notes": ["The hyperfine field rests on the calculated magnetic order, leaves out its orbital and dipolar parts, which can be as large, and isn't given as a value. It has hardly been tested at this nucleus, and may be several times off.", "Spin–orbit coupling is left out, which can move the gradients at and beside Ir. In our tests it moved some heavy elements' by next to nothing, and Bi's in Bi₂Se₃ by over half.", "The gradients are those of the magnetic state, whose order, uneven filling of the orbitals or slight distortion can give a site a gradient or an asymmetry that the structure's symmetry forbids.", "The remaining notes are on the crystal's structure and ground state.", "r²SCAN can give a metal moments that are too large, or that the real one lacks, and can choose the wrong order."], "structure": {"cell": {"a": 2.663, "c": 4.168}, "sites": [["Ni", "1a", 0, 0, 0], ["Ir", "1d", "1/3", "2/3", 0.5]], "relaxed_in": "r²SCAN", "starting_structure": "a calculated one from the Alexandria database"}, "values": {"sites": {"Ir": {"isomer_shift_mm_per_s": 0.63, "quadrupole_splitting_mm_per_s": 1.06, "Vzz_1e21_V_per_m2": 6.91, "asymmetry": 0, "Vzz_axis": "along c", "contact_hyperfine_field_T": null}}}, "ground_state": {"method": "r²SCAN", "program": "dft", "energy_above_hull_meV_per_atom": 72, "magnetic_order": "ferromagnetic"}, "notes_on_the_results": {"notes": ["The parameters are for atoms at rest. Velocities are for the γ ray of 73 keV. The splitting has the sign of eQVzz, for the ground level's tabulated quadrupole moment Q of +751 mb (Stone, IAEA, INDC(NDS)-0833, 2021).", "At Ir the calculation gives a contact hyperfine field of −22.2 T, counted as positive along the crystal's net spin moment.", "By Löwdin's projections in the DFT code, Ir's d orbitals hold 7.97 electrons, and dxy + dx²−y² − (dxz + dyz)/2 − dz² is −0.20, with z along the axis of Vzz. These counts move charge from anions to cations, so they compare only between sites with like neighbours, and to about 0.03 electron. A positive imbalance makes Vzz more positive, but uneven p orbitals, which aren't counted, often outweigh it.", "The isomer shift is against Ir metal, from the density at the nucleus by a straight line that is fitted to the measured shifts of 7 sites. So few sites make the known error itself unsure, and five of them are complex ions, which we calculated in salts of our own choice.", "The remaining notes are on the crystal's structure and ground state.", "The crystal lies 72 meV per atom above another structure of this formula, one from Alexandria in space group I4_1/amd."]}, "run_times": {"this_property": ["r²SCAN single point with electric field gradients (2 atoms, 47,628 k-points, spin-polarised): 2.8 min on 4 vCPUs (Intel Xeon).", "r²SCAN single point with electric field gradients on a coarser k-mesh as a check (2 atoms, 19,220 k-points, spin-polarised): 1.7 min on 4 vCPUs (Intel Xeon).", "r²SCAN single point (2 atoms, 10,000 k-points, spin-polarised): 43 s on 4 vCPUs (Intel Xeon).", "Together these used 21 vCPU-minutes."]}}